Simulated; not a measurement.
{"formula": "SrHgCl6", "space_group": "P-1", "property": "refractive index and optical absorption", "method": {"name": "r²SCAN+rVV10 by independent particles, moved to HSE06's gap, without excitons, local fields, phonons or spin–orbit coupling", "program": "dft", "known_error": "In our tests on 54 crystals with direct gaps over 1.2 eV, it missed the refractive index measured below the gap by 3% on average, while Abbe numbers were about a quarter too high, and absorption near the edge was often only half the measured."}, "notes": ["Local fields, which are strong in a molecule or a molecular ion, would lower the index most along its bonds, and can halve the birefringence. If p, d or f levels of Hg form a band edge, spin–orbit coupling mixes them, which can brighten a weak or forbidden transition, though not one that parity forbids, and can shrink the spread between polarisations.", "The onsets share the error of HSE06's gap. In our tests on 150 semiconductors to which it gave 1 to 4 eV, HSE06 missed the measured gap by 0.3 eV on average, and was up to about 1 eV too narrow in ionic ones.", "Coordinates of k are in the reciprocal axes of the conventional cell.", "The remaining notes are on the crystal's structure and ground state.", "The gap of a halide in r²SCAN+rVV10 is typically 25 to 35% too narrow, by our tests."], "caution": "Some of these results are doubtful; see the notes after them.", "structure": {"cell": {"a": 4.214, "b": 6.032, "c": 9.403, "alpha": 70.83, "beta": 90.84, "gamma": 87.58}, "sites": [["Sr", "1a", 0, 0, 0], ["Hg", "1f", 0.5, 0, 0.5], ["Cl", "2i", 0.0507, 0.5562, 0.8817], ["Cl", "2i", 0.1472, 0.6925, 0.5803], ["Cl", "2i", 0.508, 0.9085, 0.2128]], "relaxed_in": "r²SCAN+rVV10", "starting_structure": "a calculated one from the Alexandria database"}, "values": {"refractive_index_at_long_wavelengths": 1.97, "electronic_permittivity": 3.99, "refractive_index_at_589_nm": 2.09, "refractive_index_at_589_nm_by_polarisation": {"at 45° from a": 1.71, "at 41° from b": 1.85, "at 24° from c": 2.7}, "birefringence_at_long_wavelengths": 0.74, "birefringence_at_589_nm": 0.996, "abbe_number": 9.5, "onset_of_direct_absorption_at_1_per_μm_eV": 3.24, "onset_above_band_gap_eV": 0.07, "onset_of_direct_absorption_at_10_per_μm_eV": 3.4, "direct_absorption_at_589_nm_per_μm": 0, "efficiency_of_an_ideal_solar_cell_0.5_μm_thick_by_direct_absorption_percent": 2.5}, "ground_state": {"method": "r²SCAN+rVV10", "program": "dft", "energy_above_hull_meV_per_atom": 94, "magnetic_order": "none"}, "notes_on_the_results": {"notes": ["Every transition is moved up by 0.85 eV, which makes the least direct gap 3.24 eV, as in HSE06. The band gap in HSE06 is 3.16 eV, and without phonons nothing is absorbed between the two.", "The transition across r²SCAN+rVV10's least direct gap, at the zone-boundary point k = (0, 0.5, 0.5), is weak: its Kane energy 2|p|²/m is 0.48 eV, as a mean over polarisations. The first transition at that point whose mean Kane energy is 1 eV or more lies 0.29 eV higher.", "Some polarisation reaches 1 per μm at 3.24 eV, and at 3.70 eV all of them do, a spread of 0.46 eV. The first polarisation lies at 26° from c and the last at 18° from a, 85° apart.", "Up to 10 eV, the mean ε₂, smoothed by 0.1 eV, has 5 peaks, of which the lowest in energy and the most prominent are 10 at 3.8 eV, 1.6 at 6.6 eV, 3.5 at 7.7 eV and 3.9 at 8.8 eV.", "The mean indices, the absorption, its onsets and the efficiency are from n and k averaged over the three principal polarisations, whose permittivities are the eigenvalues of the complex tensor. The electronic permittivity is the mean of those eigenvalues in the static limit, and so needn't be the mean index squared.", "Sunlight (AM1.5G) offers 1.2 mA/cm² above the band gap of 3.16 eV, of which a film 500 nm thick on a mirror, with no reflection at its front, absorbs 1.0 by direct transitions. With only the radiative loss of a perfect absorber with that gap, a film's efficiency would be 2.5%.", "Spin–orbit coupling, which is left out, narrows the least direct gap by 0.05 eV, and may move the onsets by as much.", "The remaining notes are on the crystal's structure and ground state.", "Started from a learned potential's guess instead, DFT relaxes the crystal into another form, with space group P2/m and 29.27 Å³ per atom, which is 22 meV per atom lower, and which the energy above the hull doesn't count."]}, "run_times": {"this_property": ["HSE06 single point with band energies (8 atoms, 64 k-points, bands at 4 k-points): 44 s on 16 vCPUs (Intel Xeon).", "r²SCAN+rVV10 single point with independent-particle optics (8 atoms, 84 k-points, 82 bands, k·p interpolation between the k-points): 83 s on 4 vCPUs (Intel Xeon).", "r²SCAN+rVV10 single point with independent-particle optics (8 atoms, 84 k-points, 1 k-point for the optics, 21 empty bands): 35 s on 4 vCPUs (Intel Xeon).", "Together these used 20 vCPU-minutes."]}}